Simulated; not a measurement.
{"formula": "LaRuRh2Ga4", "space_group": "R-3m", "property": "optical response and colour of a metal", "method": {"name": "r²SCAN", "program": "dft", "known_error": "In our tests on 21 metals, its reflectance near 633 nm missed the measured one by 4 percentage points in the median, but by 19 to 28 in copper, TiN and AuAl₂, and in an earlier test by 38 in VN."}, "notes": ["The spectrum is that of independent particles, without local fields or spin–orbit coupling. The free electrons' damping isn't calculated, but taken as 0.1 eV. The transitions between bands are smeared by 0.1 eV, and their lifetimes, which would smooth peaks and dips, are left out.", "A reflectance is a flat surface's at normal incidence, and the colour is that of its mirror reflection in daylight. They and ε are means over polarisations. The film is free-standing and has that mean ε, and the sunlight is AM1.5G. The sphere is far smaller than the wavelength, and a value for a range is a mean over photon energy. The dip is the lowest clear local minimum from 390 to 750 nm, and its place is only rough.", "r²SCAN misplaces the f levels of La, so the transitions from or to them are unreliable.", "The lowest plasmon is taken as the first energy at which ε₁ rises through zero with an ε₂ under 2, or under 5 if that zero is sharp. The strongest peak of energy loss can lie far higher. Over 8 eV ε₁ often grazes zero, so the plasmon can be many eV wide, and another zero could have counted. Its energy hasn't been tested against measurement."], "structure": {"cell": {"a": 4.216, "c": 26.957}, "sites": [["La", "3a", 0, 0, 0], ["Ru", "3b", 0, 0, 0.5], ["Rh", "6c", 0, 0, 0.2332], ["Ga", "6c", 0, 0, 0.1339], ["Ga", "6c", 0, 0, 0.4066]], "relaxed_in": "r²SCAN", "starting_structure": "a calculated one from the Alexandria database"}, "values": {"unscreened_plasma_energy_of_free_electrons_eV": 3.95, "least_unscreened_plasma_energy_over_polarisations_eV": 2.01, "polarisation_of_plasmon_and_onset": "across c", "lowest_plasmon_eV": 16.05, "interband_onset_eV": null, "reflectance_percent": {"450 nm": 44, "550 nm": 46, "633 nm": 48, "650 nm": 49}, "permittivity_at_633_nm": {"ε1": 0.36, "ε2": 14}, "dip_in_reflectance": {"wavelength_nm": 580, "reflectance_percent": 44}, "interband_ε2": {"0.5 eV": 33, "0.75 eV": 28, "1 eV": 27, "1.25 eV": 25, "1.5 eV": 23, "2 eV": 14, "3 eV": 12, "5 eV": 8.0}, "colour_CIELAB": {"L*": 74, "a*": -2, "b*": 1, "C*": 2}, "sunlight_absorbed_by_an_opaque_piece_percent": 46, "daylight_through_a_10_nm_film_percent": 29, "width_of_hyperbolic_range_eV": 0.0, "absorption_of_a_small_sphere_in_water_um2_per_um3": {"400 to 700 nm": 17, "700 to 1350 nm": 5.9}, "mean_interband_ε2_from_800_to_2500_nm": 27}, "ground_state": {"method": "r²SCAN", "program": "dft", "energy_above_hull_meV_per_atom": 54, "magnetic_order": "none"}, "notes_on_the_results": {"notes": ["The free electrons' plasma energy is 3.95 eV (4.6 across c and 2.0 along c). The plasmon is given for light polarised across c, where the crystal conducts best. That polarisation's ε₁ first rises through zero at 1.98 eV, but with an ε₂ of 14 that is too damped to count as a plasmon. The lowest zero that is sharp, or has little loss, is the plasmon at 16.05 eV.", "For light polarised across c, the ε₂ of the transitions between bands is already over 1 at 0.3 eV, the lowest energy that is looked at, so no onset is given. A clear window, in which it stays under 1 just above the plasmon, is looked for only where the plasmon lies under 5 eV.", "At 633 nm, by axis, ε is −0.30 + 14i across c and 1.7 + 14i along c. Depending on the polarisation, it reflects 49% across c and 46% along c, a contrast of 2 points by the unrounded values.", "The absorption of a small sphere of it in water has no strong, clear peak between 0.5 and 5 eV, but rises to 45 μm² per μm³ by 5 eV. The sphere's plasmon needs ε₁ near −3.5 and a small ε₂.", "From 0.41 eV to 1.59 eV, ε₁ is negative for one polarisation and positive for another, and that is the widest of several such stretches. But to count as hyperbolic it has to be larger in size than ε₂ in both, and no such range is 0.05 eV wide. Within that stretch it comes nearest at 0.63 eV, where ε is −27 + 46i across c and 14 + 23i along c."]}, "run_times": {"this_property": ["r²SCAN single point with independent-particle optics (8 atoms, 400 k-points, 127 bands, k·p interpolation between the k-points): 1.7 min on 4 vCPUs (AMD EPYC)."]}}